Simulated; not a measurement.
{"formula": "HfTcFeSb", "space_group": "F-43m", "property": "refractive index and optical absorption", "method": {"name": "r²SCAN by independent particles, moved to HSE06's gap, without excitons, local fields, phonons or spin–orbit coupling", "program": "dft", "known_error": "In our tests on 54 crystals with direct gaps over 1.2 eV, it missed the refractive index measured below the gap by 3% on average, while Abbe numbers were about a quarter too high, and absorption near the edge was often only half the measured."}, "notes": ["The onsets share the error of HSE06's gap. In our tests on eight compounds of Cr, Fe, Co or Ni without moments, HSE06's gap was always wider than the measured one, by 0.5 to 2.3 eV, about as much as it lay above plain r²SCAN's.", "The remaining notes are on the crystal's structure and ground state.", "r²SCAN puts the magnetic metals Cr, Fe and Co too low in energy beside many of their compounds, so one that has been made can seem unstable, most of all where that element is among its competing phases."], "caution": "Some of these results are doubtful; see the notes after them.", "values": {"refractive_index_at_long_wavelengths": 4.61, "electronic_permittivity": 21.3, "refractive_index_at_589_nm": 5.81, "abbe_number": null, "onset_of_direct_absorption_at_1_per_μm_eV": 1.23, "onset_above_band_gap_eV": 0.01, "onset_of_direct_absorption_at_10_per_μm_eV": 1.83, "direct_absorption_at_589_nm_per_μm": 19, "efficiency_of_an_ideal_solar_cell_0.5_μm_thick_by_direct_absorption_percent": 32.5}, "structure": {"cell": {"a": 6.31}, "sites": [["Hf", "4a", 0, 0, 0], ["Tc", "4c", 0.25, 0.25, 0.25], ["Fe", "4d", 0.75, 0.75, 0.75], ["Sb", "4b", 0.5, 0.5, 0.5]], "relaxed_in": "r²SCAN", "starting_structure": "a calculated one from the Open Quantum Materials Database"}, "ground_state": {"method": "r²SCAN", "program": "dft", "energy_above_hull_meV_per_atom": 169, "magnetic_order": "none"}, "notes_on_the_results": {"notes": ["Every transition is moved up by 0.58 eV, which makes the least direct gap 1.21 eV, as in HSE06. That is also its band gap.", "The transition across r²SCAN's least direct gap, at Γ, is allowed: its Kane energy 2|p|²/m is 1.36 eV, as a mean over polarisations. Several states lie at each end, and the Kane energy is summed over those at one end.", "Up to 8 eV, the mean ε₂, smoothed by 0.1 eV, has peaks of 38 at 3.0 eV and 26 at 4.4 eV.", "Light of 589 nm lies above the direct gap, so the index there is the real part of a complex one, which we haven't tested and which can change fast with the wavelength. The index rises by 0.1969 from 656 to 486 nm, for an Abbe number of 24.5, which doesn't count, since the crystal absorbs at or near those wavelengths.", "Sunlight (AM1.5G) offers 39.3 mA/cm² above the band gap of 1.21 eV, of which a film 500 nm thick on a mirror, with no reflection at its front, absorbs 38.4. With only the radiative loss of a perfect absorber with that gap, a film's efficiency would be 32.5%.", "The remaining notes are on the crystal's structure and ground state.", "Without spin–orbit coupling, a narrow gap in r²SCAN of a compound of Sb, Te, Hg or Tl can be too wide as well as too narrow."]}, "run_times": {"this_property": ["HSE06 single point with band energies (4 atoms, 6×6×6 k-mesh, bands at 2 k-points): 15 s on 16 vCPUs (Intel Xeon).", "r²SCAN single point with independent-particle optics (4 atoms, 8×8×8 k-mesh, 65 bands, k·p interpolation between the k-points): 42 s on 4 vCPUs (Intel Xeon).", "r²SCAN single point with independent-particle optics (4 atoms, 8×8×8 k-mesh, 1 k-point for the optics, 22 empty bands): 18 s on 4 vCPUs (Intel Xeon).", "Together these used 8.0 vCPU-minutes."]}}